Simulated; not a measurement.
{"formula": "NbPt3Zn2", "space_group": "P4/mmm", "property": "electric field gradients and quadrupole couplings", "method": {"name": "r²SCAN", "program": "dft", "known_error": "These runs use's own PAW data, which differ from the ground state's."}, "notes": ["The gradients are for atoms at rest. Vzz is the tensor's principal value of largest size. A coupling is the size of eQVzz/h, for the isotope's tabulated quadrupole moment Q (Stone, IAEA, INDC(NDS)-0833, 2021). A site's number counts its element's sites in the structure's order.", "Spin–orbit coupling is left out, which can move the gradients at and beside Pt. In our tests it moved some heavy elements' by next to nothing, and Bi's in Bi₂Se₃ by over half."], "caution": "Some of these results are doubtful; see the notes after them.", "structure": {"cell": {"a": 2.85, "c": 10.956}, "sites": [["Nb", "1a", 0, 0, 0], ["Pt", "1d", 0.5, 0.5, 0.5], ["Pt", "2h", 0.5, 0.5, 0.1798], ["Zn", "2g", 0, 0, 0.3427]], "relaxed_in": "r²SCAN", "starting_structure": "a calculated one from the Alexandria database"}, "values": {"sites": {"Nb": {"Vzz_1e21_V_per_m2": null}, "Pt1": {"Vzz_1e21_V_per_m2": 12.5, "asymmetry": 0.0, "Vzz_axis": "along c"}, "Pt2": {"Vzz_1e21_V_per_m2": 5.1, "asymmetry": 0.0, "Vzz_axis": "along c"}, "Zn": {"Vzz_1e21_V_per_m2": -1.14, "asymmetry": 0.0, "isotope": "67Zn", "quadrupole_coupling_size_MHz": 3.37, "highest_NQR_line_MHz": 1.01}}}, "ground_state": {"method": "r²SCAN", "program": "dft", "energy_above_hull_meV_per_atom": 11, "magnetic_order": "none"}, "notes_on_the_results": {"notes": ["In 10²¹ V/m², Vzz comes out as −0.31 (asymmetry 0.00) at Nb. That isn't given as a value, since it changes much with the k-points.", "At Pt2, a coarser mesh of k-points changes the gradient by 6%.", "By Löwdin's projections in the DFT code, Pt1's d orbitals hold 9.32 electrons, and dxy + dx²−y² − (dxz + dyz)/2 − dz² is −0.07, with z along the axis of Vzz; Pt2's d orbitals hold 9.05 electrons, and dxy + dx²−y² − (dxz + dyz)/2 − dz² is −0.04, with z along the axis of Vzz. These counts move charge from anions to cations, so they compare only between sites with like neighbours, and to about 0.03 electron. A positive imbalance makes Vzz more positive, but uneven p orbitals, which aren't counted, often outweigh it.", "The gradient at Pt1 and Pt2 is what is left of large parts that cancel.", "At Zn, a coarser mesh of k-points may change the gradient by up to a quarter, or by 0.04 × 10²¹ V/m² where it is small.", "We haven't compared a gradient at Pt1 and Pt2 with measurement, so the known error doesn't cover it."]}, "run_times": {"this_property": ["r²SCAN single point with electric field gradients (6 atoms, 4,410 k-points): 29 s on 4 vCPUs (Intel Xeon).", "r²SCAN single point with electric field gradients on a coarser k-mesh as a check (6 atoms, 1,936 k-points): 32 s on 4 vCPUs (Intel Xeon).", "r²SCAN single point (6 atoms, 972 k-points): 16 s on 4 vCPUs (AMD EPYC).", "Together these used 5.1 vCPU-minutes."]}}